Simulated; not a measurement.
{"material": "amorphous SiO₂/largely crystalline HfO₂ with an oxide layer of 75% Ta and 25% Sn", "family": "dipole layers between amorphous silica and largely crystalline hafnia", "design": {"dopant": "Ta", "codopant": "Sn", "share": 25}, "added_cations_1e14_per_cm2": {"Sn": 1.81, "Ta": 5.44}, "method": "Learned potentials made this structure. NEP89 quenched the two films, and PET-MAD relaxed them, and then, with every mass set to 25 u, melted the middle of the stack at 5000 K, held it at 3200 K for 4.5 ps, cooled it to 1400 K in 9 ps and then to 100 K, and relaxed it. r²SCAN at 500 eV (PAW, Γ point, dipole correction) then relaxed it for up to 12 steps, towards 0.12 eV/Å. Atoms tagged 0 stayed where the potentials put them, and those tagged 2 moved as one body. The undoped stacks' and crystalline oxides' values were calculated beforehand in the DFT code, with the same PAW files. A threshold shift is the vacuum step of a blank, which is the same stack with a layer of HfO₂, less this stack's.", "check_against_measurements": "This method missed its check: for six elements, differences between mean shifts were 0.32 V off, where 0.25 was allowed and predicting no change gives 0.44. That supports a large change's direction, and not its size. The other quantities are unchecked. No measured shift was compared for Sn.", "limits": "There is no silicon channel, gate metal or fixed charge, and the layer was put at the interface by hand. The potentials have no explicit long-range electrostatics. PET-MAD's energies favour large dipoles more than r²SCAN's do, so it probably exaggerates differences between layers. The slab's free faces can set its gap. The melt's height is fixed by an assumed volume for each oxide, which the added thickness mostly repeats.", "note": "This is one small glass. Its step scatters from glass to glass by 0.6 to 1.2 V, depending on the layer, so only the mean of many is a prediction. A state's shares are as the DFT code divides it among the atoms, and another division would give other shares.", "zero_of_the_shifts": "The blank only adds HfO₂ to HfO₂, which should shift nothing, yet its vacuum step lies 0.26 ± 0.05 V from that of the stack with no layer, for an unknown cause. So the zero of these shifts is unsure by about that much, and those from the blank were mostly more negative than the measured ones. This layer's mean shift is negative from the blank and positive from the stack with no layer, so the calculation doesn't show which way it moves a threshold.", "threshold_shift_of_all_cells_V": {"mean": -0.155, "standard_error": 0.073, "cells": 118, "mean_from_the_stack_with_no_layer": 0.145}, "r2SCAN": {"vacuum_step_hafnia_less_silica_eV": -0.998, "slab_gap_eV": 1.906, "highest_filled_state_shares": {"O": 0.96, "Si": 0.0, "Hf": 0.04, "Sn": 0.0, "Ta": 0.0}, "lowest_empty_state_shares": {"O": 0.56, "Si": 0.02, "Hf": 0.04, "Sn": 0.35, "Ta": 0.03}, "threshold_shift_V": -0.86, "largest_force_left_eV_per_angstrom": 0.552, "dopants": {"Sn": {"effective_coordination_number": 4.3, "oxygen_bond_angstrom": 2.005, "share_of_its_oxygens_on_Si": 0.38, "share_of_its_oxygens_on_Hf": 0.5}, "Ta": {"effective_coordination_number": 4.91, "oxygen_bond_angstrom": 1.925, "share_of_its_oxygens_on_Si": 0.31, "share_of_its_oxygens_on_Hf": 0.62}}, "Si_O_Si_bridges": 40, "oxygens_on_one_Si": 16, "O_O_bonds": 0}, "structure_from_the_learned_potentials": {"cell_angstrom": [10.5, 10.5, 30.0], "elements": "O O Si O Si O O O O O Si Si O O O O O O O Si O O Si O O O O O Si O O O O Si O Si O Si O O Si O O O Si O O O Si O Si Si Si Si Si O O O O O O O O O Si Si Si Si O Si O Si Hf O O O Hf Hf O O O O O O Hf Hf O O O O O O O O O O O O O O O Hf Hf O O Hf Hf O O Hf Hf O O O Hf O O Hf Hf Hf O Hf O O O O O Hf O O Hf Hf O Hf O O O O Hf Hf O O Hf Hf Sn O O O Ta O O O O O O O O O Ta O Ta Sn O O Ta Ta O O O O Ta", "tags": "000100110111100000111011001101010000010101100100101111111100111110000000112212212121222121111221222222112111122221221122112121122211211112121112111111111111111111111111111", "positions_angstrom": [[3.497, 2.172, 6.387], [4.709, 10.22, 8.714], [0.591, 2.062, 8.749], [7.505, 2.579, 9.466], [2.102, 1.363, 6.397], [1.678, 7.81, 5.289], [0.627, 2.178, 10.365], [3.636, 2.979, 11.832], [9.574, 1.588, 8.405], [8.602, 0.223, 10.507], [6.959, 4.034, 9.85], [9.352, 5.332, 11.5], [5.751, 4.034, 10.881], [1.025, 2.388, 5.731], [9.637, 4.157, 6.48], [4.038, 8.484, 5.941], [7.383, 0.137, 8.356], [5.687, 0.768, 6.547], [4.557, 7.455, 11.127], [4.246, 4.366, 11.34], [8.857, 6.259, 15.391], [10.448, 8.305, 9.022], [4.575, 1.01, 9.696], [8.153, 4.732, 10.641], [1.365, 6.654, 7.669], [8.922, 6.267, 8.1], [8.077, 8.077, 9.952], [2.301, 7.651, 9.917], [2.509, 8.99, 6.047], [1.77, 10.228, 12.449], [2.26, 10.498, 5.522], [3.206, 0.842, 10.514], [4.19, 7.248, 8.318], [8.236, 1.189, 9.224], [9.948, 6.637, 5.754], [6.011, 10.142, 7.688], [7.526, 5.428, 6.06], [3.721, 6.874, 9.841], [5.747, 3.474, 6.462], [4.574, 0.259, 12.912], [4.978, 2.168, 7.001], [10.06, 6.37, 10.505], [10.453, 4.253, 11.914], [4.911, 2.234, 8.644], [9.001, 5.64, 6.608], [9.135, 8.766, 12.28], [5.216, 6.1, 6.422], [1.629, 1.094, 7.945], [0.206, 2.656, 11.879], [0.963, 3.523, 8.108], [4.256, 6.968, 12.662], [9.32, 7.218, 9.352], [6.0, 0.298, 12.178], [0.706, 1.812, 17.768], [5.383, 6.622, 15.244], [3.6, 5.259, 10.095], [4.211, 5.345, 12.626], [8.528, 2.601, 19.588], [6.573, 4.87, 8.514], [2.074, 9.091, 7.6], [6.06, 5.168, 15.192], [5.784, 1.083, 10.774], [1.394, 2.304, 12.883], [2.842, 7.507, 13.241], [8.152, 9.26, 11.082], [6.244, 4.941, 6.907], [4.938, 7.596, 6.949], [1.471, 7.997, 8.595], [6.199, 8.6, 7.222], [1.042, 6.544, 6.07], [1.518, 5.007, 5.787], [0.704, 3.779, 6.506], [10.074, 6.69, 20.576], [4.538, 0.174, 21.01], [6.415, 6.545, 22.896], [9.915, 4.022, 22.706], [7.323, 9.436, 19.916], [8.164, 5.43, 23.188], [8.16, 9.309, 24.642], [8.798, 5.056, 17.668], [6.415, 4.02, 22.704], [2.027, 2.351, 16.974], [2.914, 6.544, 22.898], [8.466, 3.263, 14.761], [4.664, 5.43, 23.188], [1.163, 0.182, 23.174], [8.168, 6.87, 24.708], [10.057, 8.164, 16.949], [9.914, 1.301, 22.888], [9.364, 1.981, 12.476], [8.278, 0.247, 21.163], [0.99, 8.408, 20.154], [6.186, 5.552, 18.399], [4.662, 9.31, 24.646], [4.664, 6.869, 24.711], [1.166, 5.83, 16.019], [6.411, 9.273, 22.692], [4.662, 4.056, 24.657], [9.914, 6.547, 22.886], [4.662, 1.614, 24.703], [9.914, 9.276, 22.69], [6.415, 8.019, 24.278], [7.386, 4.274, 19.363], [4.461, 1.96, 17.628], [2.914, 9.27, 22.692], [8.031, 1.431, 17.833], [10.495, 9.152, 18.632], [1.117, 0.325, 21.046], [0.232, 6.298, 18.751], [1.163, 5.43, 23.187], [9.914, 8.018, 24.273], [1.165, 4.056, 24.659], [1.164, 1.613, 24.705], [1.087, 0.169, 17.609], [2.914, 8.019, 24.279], [2.913, 1.297, 22.886], [8.43, 5.492, 20.76], [1.234, 10.094, 14.316], [9.914, 2.763, 24.286], [6.414, 2.763, 24.284], [0.38, 8.025, 14.278], [4.844, 6.587, 19.453], [8.163, 4.056, 24.66], [3.391, 0.049, 18.784], [2.912, 4.02, 22.703], [6.082, 7.978, 20.096], [6.674, 9.387, 11.754], [4.662, 0.181, 23.172], [1.159, 6.869, 24.708], [6.414, 1.297, 22.89], [7.678, 4.523, 16.044], [3.185, 0.467, 16.777], [8.164, 1.614, 24.706], [2.822, 9.529, 20.459], [3.418, 7.932, 19.515], [5.812, 3.112, 19.888], [1.138, 5.402, 21.083], [1.162, 9.309, 24.645], [2.816, 4.356, 20.513], [8.164, 0.184, 23.173], [8.956, 8.21, 19.737], [9.391, 0.254, 19.011], [9.911, 1.455, 20.615], [2.914, 2.763, 24.282], [2.234, 7.238, 15.106], [6.996, 1.06, 13.191], [7.836, 8.814, 14.64], [7.574, 0.769, 15.839], [2.95, 1.213, 12.42], [5.407, 7.332, 13.758], [4.986, 10.109, 16.226], [6.477, 0.648, 19.098], [3.882, 6.444, 15.812], [2.278, 9.087, 15.821], [9.986, 0.409, 14.604], [9.789, 2.058, 17.036], [8.767, 6.122, 12.788], [6.179, 7.59, 16.254], [9.085, 7.657, 13.872], [4.451, 5.446, 21.044], [6.706, 9.438, 16.14], [3.627, 3.882, 16.925], [3.313, 5.008, 18.703], [7.561, 9.448, 17.76], [10.122, 6.302, 16.991], [4.758, 1.567, 19.547], [3.244, 2.489, 20.268], [2.69, 0.896, 14.687], [0.671, 2.36, 19.285], [7.112, 3.159, 17.402], [8.544, 1.511, 14.158]]}, "structure_after_r2SCAN": {"cell_angstrom": [10.5, 10.5, 30.0], "elements": "O O Si O Si O O O O O Si Si O O O O O O O Si O O Si O O O O O Si O O O O Si O Si O Si O O Si O O O Si O O O Si O Si Si Si Si Si O O O O O O O O O Si Si Si Si O Si O Si Hf O O O Hf Hf O O O O O O Hf Hf O O O O O O O O O O O O O O O Hf Hf O O Hf Hf O O Hf Hf O O O Hf O O Hf Hf Hf O Hf O O O O O Hf O O Hf Hf O Hf O O O O Hf Hf O O Hf Hf Sn O O O Ta O O O O O O O O O Ta O Ta Sn O O Ta Ta O O O O Ta", "tags": "000100110111100000111011001101010000010101100100101111111100111110000000112212212121222121111221222222112111122221221122112121122211211112121112111111111111111111111111111", "positions_angstrom": [[3.497, 2.172, 6.387], [4.709, 10.22, 8.714], [0.591, 2.062, 8.749], [7.579, 2.614, 9.488], [2.102, 1.363, 6.397], [1.678, 7.81, 5.289], [0.653, 2.202, 10.359], [3.584, 3.117, 11.997], [9.574, 1.588, 8.405], [8.597, 0.245, 10.505], [6.971, 4.045, 9.857], [9.334, 5.39, 11.536], [5.697, 3.872, 10.785], [1.025, 2.388, 5.731], [9.637, 4.157, 6.48], [4.038, 8.484, 5.941], [7.383, 0.137, 8.356], [5.687, 0.768, 6.547], [4.622, 7.533, 11.087], [4.313, 4.4, 11.381], [9.11, 6.593, 15.396], [10.448, 8.305, 9.022], [4.596, 1.016, 9.688], [8.04, 4.808, 10.79], [1.365, 6.654, 7.669], [8.922, 6.267, 8.1], [8.056, 8.096, 9.925], [2.308, 7.684, 9.924], [2.509, 8.99, 6.047], [1.846, 10.273, 12.727], [2.26, 10.498, 5.522], [3.232, 0.954, 10.538], [4.19, 7.248, 8.318], [8.236, 1.189, 9.224], [9.948, 6.637, 5.754], [6.011, 10.142, 7.688], [7.526, 5.428, 6.06], [3.73, 6.922, 9.846], [5.747, 3.474, 6.462], [4.573, 0.242, 12.868], [4.978, 2.168, 7.001], [10.018, 6.382, 10.492], [10.462, 4.313, 11.902], [4.911, 2.234, 8.644], [9.001, 5.64, 6.608], [9.172, 8.863, 12.213], [5.216, 6.1, 6.422], [1.629, 1.094, 7.945], [0.199, 2.716, 11.835], [0.963, 3.523, 8.108], [4.364, 6.993, 12.6], [9.306, 7.235, 9.33], [6.009, 0.303, 12.173], [0.946, 2.509, 17.236], [5.427, 6.896, 15.285], [3.596, 5.326, 10.211], [4.637, 5.396, 12.631], [8.971, 3.23, 19.399], [6.573, 4.87, 8.514], [2.074, 9.091, 7.6], [6.35, 5.609, 15.282], [5.821, 1.066, 10.758], [1.316, 2.282, 12.884], [2.817, 7.262, 13.036], [8.137, 9.285, 11.034], [6.244, 4.941, 6.907], [4.938, 7.596, 6.949], [1.471, 7.997, 8.595], [6.199, 8.6, 7.222], [1.042, 6.544, 6.07], [1.518, 5.007, 5.787], [0.704, 3.779, 6.506], [10.584, 7.436, 20.435], [4.987, 1.039, 20.738], [6.991, 7.316, 22.655], [10.491, 4.793, 22.465], [7.801, 10.06, 19.763], [8.74, 6.201, 22.947], [8.736, 10.08, 24.4], [9.198, 5.41, 17.621], [6.99, 4.792, 22.463], [2.167, 3.318, 16.441], [3.49, 7.315, 22.656], [8.369, 3.49, 14.56], [5.24, 6.202, 22.947], [1.739, 0.953, 22.932], [8.743, 7.641, 24.467], [10.324, 8.622, 16.834], [10.489, 2.072, 22.647], [9.293, 2.092, 12.346], [8.82, 0.94, 20.878], [1.576, 9.129, 19.726], [6.762, 6.186, 18.294], [5.238, 10.081, 24.404], [5.24, 7.64, 24.47], [1.396, 6.061, 16.021], [6.987, 10.044, 22.451], [5.238, 4.827, 24.416], [10.49, 7.318, 22.645], [5.238, 2.385, 24.461], [10.49, 10.047, 22.449], [6.991, 8.79, 24.037], [7.865, 4.932, 19.345], [4.652, 2.985, 17.169], [3.49, 10.042, 22.45], [8.344, 2.081, 17.661], [10.954, 9.805, 18.28], [1.638, 1.046, 20.768], [0.634, 6.808, 18.654], [1.739, 6.201, 22.946], [10.49, 8.789, 24.032], [1.741, 4.827, 24.418], [1.739, 2.384, 24.463], [1.42, 0.892, 16.921], [3.49, 8.79, 24.038], [3.489, 2.068, 22.645], [8.978, 6.218, 20.588], [1.324, 10.456, 14.585], [10.49, 3.534, 24.045], [6.989, 3.534, 24.043], [0.494, 8.304, 14.224], [5.492, 7.434, 19.178], [8.738, 4.827, 24.419], [3.702, 0.9, 18.514], [3.488, 4.791, 22.462], [6.711, 8.544, 20.202], [6.695, 9.391, 11.777], [5.238, 0.952, 22.931], [1.735, 7.64, 24.467], [6.989, 2.068, 22.649], [8.03, 4.876, 15.921], [3.648, 1.241, 16.526], [8.739, 2.385, 24.465], [3.293, 10.265, 20.221], [4.109, 8.819, 19.236], [6.248, 3.715, 19.812], [1.748, 6.212, 20.853], [1.738, 10.08, 24.403], [3.421, 5.195, 20.404], [8.739, 0.955, 22.932], [9.514, 8.934, 19.557], [9.769, 0.849, 18.621], [10.407, 2.076, 20.313], [3.49, 3.534, 24.041], [2.308, 7.437, 14.887], [6.97, 1.062, 13.242], [7.855, 8.903, 14.675], [7.782, 1.025, 15.905], [2.979, 1.285, 12.434], [5.283, 7.601, 13.82], [5.238, 10.696, 16.124], [6.801, 1.216, 18.759], [3.909, 6.208, 15.631], [2.518, 9.192, 15.725], [9.957, 0.582, 14.543], [9.999, 2.767, 16.6], [8.902, 6.255, 12.854], [5.764, 8.042, 16.362], [9.215, 7.867, 13.824], [5.066, 6.254, 20.747], [6.865, 9.748, 16.121], [3.545, 4.654, 16.983], [3.718, 5.905, 18.46], [7.642, 9.503, 17.725], [10.4, 6.724, 16.973], [5.156, 2.318, 19.308], [3.601, 3.367, 19.738], [2.902, 1.264, 14.618], [1.045, 2.853, 18.786], [7.341, 3.717, 17.352], [8.542, 1.707, 14.04]]}, "run_times": ["melt and quench of 2 cells with the learned potential PET-MAD, 64 runs (171 atoms): 2,475 to 5,397 s each on 4 vCPUs (AMD EPYC, Intel Xeon).", "r²SCAN relaxation, 128 runs (171 atoms): 139 to 2,448 s each on 16 vCPUs (AMD EPYC, Intel Xeon).", "HSE06 single point, 4 runs (171 atoms): 484 to 1,053 s each on 16 vCPUs (AMD EPYC, Intel Xeon)."]}